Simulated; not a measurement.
{"formula": "Pb3Se2S", "space_group": "Immm", "property": "relaxed structure and formation energy", "method": {"name": "r²SCAN+rVV10", "program": "dft"}, "notes": ["A learned potential took the relaxation's first steps, and DFT finished it. No distortion of lower symmetry was looked for, except any that an order of spins or orbitals brings, so the crystal may be unstable against one.", "The hull is built from a list of measured and predicted phases of these elements, in the same method. Most of those were relaxed by a learned potential and then loosely by DFT, which in a few left the potential's cell as it was.", "Without spin–orbit coupling, which lowers free atoms of Tl, Pb, Bi and Po, the cohesive energy is too high.", "A label such as Pb1 counts that element's sites, in the structure's order.", "The formation energy is relative to fcc Pb, trigonal Se and orthorhombic S₈.", "Our list of phases has no other structure of this formula, so none was compared.", "Without spin–orbit coupling, the gap in r²SCAN+rVV10 of a compound of Pb, Bi or Po can be far wider than the real one, as it is in PbTe and Bi₂Te₃.", "With spin–orbit coupling a gap in r²SCAN+rVV10 is usually too narrow, so it needn't be nearer the real one than the gap without."], "caution": "Some of these results are doubtful; see the notes after them.", "values": {"formation_energy_eV_per_atom": -0.664, "energy_above_hull_meV_per_atom": 6, "cohesive_energy_eV_per_atom": 3.63, "band_gap_eV": 0.56, "gap_is_direct": true, "least_direct_gap_eV": 0.56, "density_g_per_cm3": 8.01, "volume_Å3_per_atom": 28.03, "magnetic_order": "none", "formation_energy_with_spin_orbit_eV_per_atom": -0.555, "band_gap_with_spin_orbit_eV": 0.0, "states_at_fermi_level_with_spin_orbit_per_eV_per_atom": null, "dimensions_of_bonding": 3, "is_polar": false, "nearest_neighbours_Å": {"Pb–S": 2.98, "Pb–Se": 3.04}, "neighbours": {"Pb1": "2 S at 3.04 Å and 4 Se at 3.05 Å [PbS₂Se₄ octahedron]", "Pb2": "2 S at 2.98 Å and 4 Se (2 at 3.04 and 2 at 3.08 Å) [PbS₂Se₄ octahedron]", "Se": "6 Pb (2 at 3.04, 2 at 3.05 and 2 at 3.08 Å)", "S": "6 Pb (4 at 2.98 and 2 at 3.04 Å)"}, "lowest_mixture_of_other_formulas": [{"formula": "PbSe", "space_group": "Fm-3m", "share_of_atoms": 0.667, "formation_energy_eV_per_atom": -0.669, "structure_is_from": "the Materials Project"}, {"formula": "PbS", "space_group": "Fm-3m", "share_of_atoms": 0.333, "formation_energy_eV_per_atom": -0.671, "structure_is_from": "the Materials Project"}], "energy_above_that_mixture_meV_per_atom": 6}, "structure": {"cell": {"a": 4.293, "b": 6.08, "c": 12.887}, "sites": [["Pb", "2a", 0, 0, 0], ["Pb", "4i", 0, 0, 0.3395], ["Se", "4j", 0.5, 0, 0.1686], ["S", "2d", 0.5, 0, 0.5]], "relaxed_in": "r²SCAN+rVV10", "before_relaxation": {"source": "a calculated one from the Alexandria database", "space_group": "Immm", "cell": {"a": 4.334, "b": 6.144, "c": 13.041}, "sites": [["Pb", "2a", 0, 0, 0], ["Pb", "4i", 0, 0, 0.3397], ["Se", "4j", 0.5, 0, 0.1683], ["S", "2d", 0.5, 0, 0.5]]}}, "notes_on_the_results": {"notes": ["The values with spin–orbit coupling rest on a further run, with no atom moved. All the others leave it out. In our tests on four compounds of Pb, formation energies lay 0.12 eV per atom below measured enthalpies on average without the coupling, and 0.03 below with it. Its states at the Fermi level have no value with spin–orbit coupling, since the mesh of k-points doesn't resolve so few.", "With a gap as narrow as this crystal's, r²SCAN+rVV10 can put the wrong valley lowest, as it does in Ge.", "Through its 4 Se and 2 S, each Pb shares edges with 12 Pb, and corners with 6 Pb (Pb–S/Se–Pb 176 to 180°).", "The relaxed crystal is itself among the listed phases, one from Alexandria.", "No moments survive from a start with parallel spins.", "The band gap is direct, at the zone-boundary point k = (0.5, 0.5, 0). The conduction bands are as low at the zone-boundary point k = (0, 0.5, 0.5), to within 0.01 eV. Here k is in the reciprocal axes of the conventional cell.", "With spin–orbit coupling any gap is at most 0.05 eV."], "on_the_method": {"known_error": "On compounds with a large volume per atom in our tests, it missed measured formation enthalpies by 0.06 eV per atom and volumes by 1.7% on average. Its competing phases and elements may have used any of our builds. Put on one zero, their energies agreed within 0.13 meV per atom in nine of ten, but about one magnetic run in fifty ended in another state."}}, "run_times": {"relaxation_and_ground_state": ["The learned potential PET-MAD, first guess at the structure, which DFT may not use (6 atoms): 10 s on 4 vCPUs (AMD EPYC).", "r²SCAN+rVV10 single point, 2 runs (6 atoms): 5 s (64 k-points) and 7 s (48 k-points, spin-polarised) on 4 vCPUs (AMD EPYC).", "r²SCAN+rVV10 relaxation (6 atoms, 48 k-points, 6 steps): 9 s on 4 vCPUs (AMD EPYC).", "r²SCAN+rVV10 relaxation (6 atoms, 240 k-points, 5 steps): 13 s on 16 vCPUs (Intel Xeon).", "r²SCAN+rVV10 single point with band energies (6 atoms, 135 k-points, bands at 137 k-points): 7 s on 16 vCPUs (Intel Xeon).", "r²SCAN+rVV10 single point with band energies (6 atoms, 135 k-points, bands at 31 k-points): 7 s on 4 vCPUs (AMD EPYC).", "r²SCAN+rVV10+SOC single point with band energies (6 atoms, 64 k-points, bands at 7 k-points): 11 s on 4 vCPUs (AMD EPYC).", "r²SCAN+rVV10+SOC single point with density of states (6 atoms, 135 k-points, 1,080-point k-mesh for the density of states): 24 s on 16 vCPUs (Intel Xeon).", "Together these used 15 vCPU-minutes."]}}